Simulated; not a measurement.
{"formula": "ScRu6As4", "space_group": "P-6m2", "property": "electric field gradients and quadrupole couplings", "method": {"name": "r²SCAN", "program": "dft", "known_error": "In our tests on 74 crystals, 83 quadrupole couplings of various elements lay typically 10% from the measured ones, and within 25% four times in five, though small ones can be far off."}, "notes": ["The gradients are for atoms at rest. Vzz is the tensor's principal value of largest size. A coupling is the size of eQVzz/h, for the isotope's tabulated quadrupole moment Q (Stone, IAEA, INDC(NDS)-0833, 2021). A site's number counts its element's sites in the structure's order."], "caution": "Some of these results are doubtful; see the notes after them.", "values": {"sites": {"Sc": {"Vzz_1e21_V_per_m2": -1.0, "asymmetry": 0.0, "isotope": "45Sc", "quadrupole_coupling_size_MHz": 5.33, "highest_NQR_line_MHz": 1.14}, "Ru1": {"Vzz_1e21_V_per_m2": -7.11, "asymmetry": 0.4, "isotope": "101Ru", "quadrupole_coupling_size_MHz": 79.1, "highest_NQR_line_MHz": 23.0}, "Ru2": {"Vzz_1e21_V_per_m2": -4.3, "asymmetry": 0.02, "isotope": "101Ru", "quadrupole_coupling_size_MHz": 47.8, "highest_NQR_line_MHz": 14.3}, "As1": {"Vzz_1e21_V_per_m2": 1.27, "asymmetry": 0.0, "Vzz_axis": "along c", "isotope": "75As", "quadrupole_coupling_size_MHz": 9.57, "highest_NQR_line_MHz": 4.79}, "As2": {"Vzz_1e21_V_per_m2": -7.29, "asymmetry": 0.46, "Vzz_axis": "at right angles to c", "isotope": "75As", "quadrupole_coupling_size_MHz": 54.8, "highest_NQR_line_MHz": 28.4}}}, "structure": {"cell": {"a": 7.126, "c": 3.759}, "sites": [["Sc", "1a", 0, 0, 0], ["Ru", "3j", 0.5365, 0.4635, 0], ["Ru", "3k", 0.1982, 0.8018, 0.5], ["As", "1c", "1/3", "2/3", 0], ["As", "3k", 0.8137, 0.1863, 0.5]], "relaxed_in": "r²SCAN", "starting_structure": "a guess, made by putting other elements into another crystal's structure, and relaxing or resizing it with learned potentials"}, "ground_state": {"method": "r²SCAN", "program": "dft", "energy_above_hull_meV_per_atom": 49, "magnetic_order": "none"}, "notes_on_the_results": {"notes": ["By Löwdin's projections, As1's p orbital along the axis of Vzz holds 1.11 electrons, and the two across it 1.16 each on average; As2's p orbital along the axis of Vzz holds 1.19 electrons, and the two across it 1.16 each on average. These counts move charge from anions to cations, so they compare only between sites with like neighbours, and to about 0.03 electron. In our tests an imbalance of under 0.2 electron followed the gradient poorly.", "At Sc, Ru1 and Ru2, a coarser mesh of k-points may change the gradient by up to a quarter, or by 0.04 × 10²¹ V/m² where it is small."]}, "run_times": {"this_property": ["r²SCAN single point with electric field gradients, 2 runs (11 atoms): 23 s (637 k-points) and 47 s (1,377 k-points) on 4 vCPUs (AMD EPYC).", "r²SCAN single point (11 atoms, 637 k-points): 39 s on 4 vCPUs (AMD EPYC).", "Together these used 7.3 vCPU-minutes."]}}